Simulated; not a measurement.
{"fragment": "Ni(CO)3", "formula": "NiC3O3", "covered_by": "Al(CH3)*, 5 in the cell, or 5.3 a nm²", "face": "NiAl(110)", "about": "Part of a network of reactions for the thermal atomic layer deposition of NiAl on itself. The slab was cut from the crystal at rev-vdW-DF2's lattice (a = 2.881 Å), and is 6.2 Å thick, with its lowest 50% of atoms held and Al and Ni outermost. In rev-vdW-DF2 it had the lowest surface energy of 8 endings of 5 low-index faces that aren't polar, each in its smallest cell, at chemical potentials midway between those of the film's equilibria with its two neighbouring solids. In rev-vdW-DF2's tests of this slab with Cl, CO and an adatom, a finer k-mesh than the energies' moved an energy of adsorption by up to 0.02 eV (1.2%), a wider cell (where the site was the same) by 0.01 eV (1.1%), and more held layers by 0.04 eV (2.9%), where the percentages are of those energies' mean size.", "method": "Plane-wave PAW DFT in our DFT code. rev-vdW-DF2 made the structures and vibrations, from starts that learned potentials proposed, and r²SCAN+rVV10, optB88-vdW and RPBE are single points on those structures. optB88-vdW is close kin to rev-vdW-DF2, so their agreement shows little. RPBE has no dispersion, so it binds large fragments too weakly, to the slab and to each other. A star marks what is adsorbed. Energies are electronic, with no zero-point energy unless they say so. PET-MAD ran with D3 dispersion. The slab is Al32Ni32, with its lowest 32 atoms held, in a cell of 0.94 nm² by 25 Å, with a dipole correction. Its k-mesh is 2×2 shifted for structures and 3×3 for energies, which are extrapolated from a Gaussian smearing of 0.2 eV. Each energy had a search for lower electronic states. rev-vdW-DF2's also tested for a magnet, and the other methods have spin only where it found one. In a bond or a structure the slab's atoms are marked (s) and the layer's (l), and z is from the slab's highest atom under the layer alone. Atoms count as bonded within 1.22 times the sum of their covalent radii plus 0.1 Å, and hollows of different stacking aren't told apart. Wavenumbers are with the slab held still, so by the reduced mass the stretch of a bond to one of its atoms is too low, by up to about half where that atom is much the lighter. The layer is held still too, so the stretch of a heavy atom's bond to one of its light atoms can be several times too low. The layer's copies are spectators, and whatever the equation names is added to them. Every structure has that same count, which stay whole on the slab but are arranged anew, and its energy is taken against the layer alone, as its own search arranged it, which needn't be the lowest way. What is added can squeeze the spectators into the rest of a small cell, which can cost more than on a wide face at this coverage. Only a metal atom that is added, bare or in a complex, may bond to spectators, and not if one of its ligands is their like. Any other bond to one counts as another species, and so as another step. Whether such a layer would form, or last at a process's temperature, isn't tested here.", "the_layer_alone_in_rev-vdW-DF2": {"copies_by_their_bonds": {"Al to 2 Al and 2 Ni": 5}, "contacts_of_bonding_length_between_copies": {"Al–Al": 2}}, "known_errors": ["Against 9 binding energies of H, O and small molecules on Ru, Rh and Ir, derived from measurements, the mean absolute error was 0.33 eV (29% of the mean size) in rev-vdW-DF2, 0.49 (43%) in r²SCAN+rVV10, 0.33 (29%) in optB88-vdW and 0.29 (25%) in RPBE. In rev-vdW-DF2, all of them were too strong. RPBE's error is mostly that of NH₃ and two alkanes, which it binds too weakly or not at all. In rev-vdW-DF2, 7 differences between them of over 0.2 eV (0.61 on average) were 25% off, and 100% had the right sign. So rev-vdW-DF2 missed our pass mark (0.2 eV and 25%, with differences under 50% off and 85% right in sign). Trends between faces are barely tested. No measured case had a halogen, a precursor or a large ligand, or was on Mo or a compound.", "In all 26 whole reactions that were checked against tabulated enthalpies (of metal halides, carbonyls and RuO₄), all four methods put the way from the gaseous precursor to the film too far uphill, by a mean 1.6 to 1.9 eV a molecule (47% to 57% of the mean size). Their spread doesn't show this error, and how it's shared among the steps is unknown.", "That check is of clean faces. Among spectators only two values were checked, water's binding among O on Ru and CO's barrier to burning among O on Rh (with 0.44 of a layer, against the measured 0.5), and the mean absolute error was 0.18 eV (20% of the mean size) in rev-vdW-DF2, 0.33 (37%) in r²SCAN+rVV10, 0.18 (21%) in optB88-vdW and 0.27 (30%) in RPBE. These are too few for a pass.", "A lower arrangement may exist. A fragment that is no step's reactant has seldom had such a start.", "Of 161 random states and tops on covered faces, a search twice as long from another seed found one lower by over 0.1 eV for 29 (18%), by 1.12 eV at most, and only a higher one for 25. It found one for 1 of the 2 that had none.", "In 14 random cases with no spin in the narrower cells, VASP's r²SCAN+rVV10 gave the saddles' heights over their two ends within 0.008 eV of this program's on average (1.0% of their mean size), and 0.04 eV at worst."], "search": "The learned potential PET-MAD relaxed 56 starts, and then 32 changes to the lowest. Some were set aside, as it bonded to a spectator (26 starts). Another learned potential relaxed the lowest again. DFT relaxed 5 of the proposed structures.", "reaction": "Ni(solid) + 3 CH4(g) + 3 H2O(g) → Ni(CO)3* + 9 H2(g)", "its_energy_eV": {"covered": {"rev-vdW-DF2": 4.73, "r²SCAN+rVV10": 5.35, "optB88-vdW": 4.43, "RPBE": 6.47, "range": "2.04 eV, 39% of their mean size (0.92 eV without RPBE)", "signs": "agree"}, "clean": {"rev-vdW-DF2": 4.53, "r²SCAN+rVV10": 5.15, "optB88-vdW": 4.31, "RPBE": 5.53}}, "rise_from_the_clean_face_eV": {"rev-vdW-DF2": 0.2, "r²SCAN+rVV10": 0.19, "optB88-vdW": 0.12, "RPBE": 0.94, "range": "0.82 eV, 226% of their mean size (0.08 eV without RPBE)", "signs": "agree"}, "in_rev-vdW-DF2": {"bonded": "Ni to 2 Al and 2 Ni; C to 1 Ni; Ni to a spectator's Al", "bonded_on_the_clean_face": "Ni to 2 Al and 2 Ni; C to 1 Ni (×2)", "bonds_to_the_slab_Å": {"Ni1–Ni(s)": [2.51, 2.55], "Ni1–Al(s)": [2.63, 2.73], "C4–Ni(s)": [1.83]}, "own_bonds_Å": {"Ni1–C2": 1.78, "C2–O3": 1.16, "Ni1–C4": 1.99, "C4–O5": 1.18, "Ni1–C6": 1.78, "C6–O7": 1.16}, "bader_charge_e": -0.96, "bader_charges_e": {"Ni1": -0.01, "C2": 0.86, "O3": -1.12, "C4": 0.72, "O5": -1.14, "C6": 0.86, "O7": -1.13}, "work_function_eV": {"the_layer_alone": 4.17, "with_it": 4.53}, "wavenumbers_cm-1": "63 83 85 100 104 118 142 157 245 275 346 365 387 424 459 475 484 521 1767 1955 1981", "to_the_nearest_spectators_Å": ["Ni1–Al(l) 2.69", "O5–Al(l) 3.15", "C6–Al(l) 3.39"], "structure_Å": "Ni1 0.00 0.00 1.79; C2 1.12 -0.99 2.76; O3 1.76 -1.46 3.60; C4 1.27 1.53 1.75; O5 1.89 1.97 2.67; C6 -1.11 0.63 3.03; O7 -1.65 0.94 4.00; Al(s) 1.53 -1.08 -0.06; Al(s) -1.68 1.19 0.00; Ni(s) -0.96 -1.15 -0.28; Ni(s) 0.91 1.46 -0.04; Al(l) -1.62 -2.15 1.79; Al(l) 3.05 4.74 1.74; Al(l) -3.60 2.59 1.83"}, "run_times": ["a search for a fragment's layers with the learned potential PET-MAD (119 atoms): 1,716 s on 16 vCPUs (AMD EPYC).", "anneals by molecular dynamics, and relaxations with a learned potential, and not DFT (89 atoms): 105 s on one shared H100.", "relaxations with a learned potential, and not DFT, 2 runs (89 to 96 atoms): 1 s each on one shared H100.", "rev-vdW-DF2 relaxation of a slab in our DFT code, 10 runs (89 to 96 atoms): 88 to 426 s each on 16 vCPUs (AMD EPYC, Intel Xeon).", "rev-vdW-DF2 single point on a slab in our DFT code, with a search for lower electronic states, 4 runs (89 to 96 atoms): 42 to 555 s each on 16 vCPUs (AMD EPYC, Intel Xeon).", "a search for a fragment's poses with the learned potential PET-MAD (71 atoms): 663 s on 16 vCPUs (AMD EPYC).", "a search for a fragment's poses among spectators with the learned potential PET-MAD (96 atoms): 600 s on 16 vCPUs (Intel Xeon).", "r²SCAN+rVV10 single point on a slab in our DFT code, with a search for lower electronic states, 2 runs (89 to 96 atoms): 118 to 171 s each on 16 vCPUs (AMD EPYC).", "optB88-vdW single point on a slab in our DFT code, with a search for lower electronic states, 2 runs (89 to 96 atoms): 39 to 50 s each on 16 vCPUs (AMD EPYC).", "RPBE single point on a slab in our DFT code, with a search for lower electronic states, 2 runs (89 to 96 atoms): 21 to 57 s each on 16 vCPUs (AMD EPYC, Intel Xeon).", "rev-vdW-DF2 force constants of an adsorbate by finite differences in our DFT code, 2 runs (96 atoms): 186 to 299 s each on 16 vCPUs (AMD EPYC)."]}